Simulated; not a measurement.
{"formula": "Au5Sn", "space_group": "R32", "property": "relaxed structure and formation energy", "method": {"name": "r²SCAN", "program": "dft", "known_error": "On alloys and other crystals with few anions or none in our tests, it missed measured formation enthalpies by 0.05 eV per atom and volumes by 1.5% on average."}, "notes": ["A learned potential took the relaxation's first steps, and DFT finished it. No distortion of lower symmetry was looked for, except any that an order of spins or orbitals brings, so the crystal may be unstable against one.", "The values with spin–orbit coupling rest on a further run, with no atom moved. All the others leave it out.", "The hull is built from a list of measured and predicted phases of these elements, in the same method. Most of those were relaxed by a learned potential and then loosely by DFT, which in a few left the potential's cell as it was.", "In our tests the cohesive energies of 22 transition metals missed by 0.4 eV per atom on average, and a compound carries its elements' errors in proportion.", "The states at the Fermi level are averaged over about 0.1 eV.", "A label such as Au1 counts that element's sites, in the structure's order.", "The formation energy is relative to fcc Au and grey Sn.", "Our list of phases has no other structure of this formula, so none was compared.", "r²SCAN puts grey tin, the reference for Sn, about 0.1 eV per atom too far below white tin, the metal (against the real difference in Mehl et al., arXiv:2010.07168). So a metal's formation energy can be about 0.1 eV too high for each Sn atom, as our fit to measured intermetallics also finds, with a wide scatter. That changes its energy above the hull only where elemental Sn is a competing phase."], "structure": {"cell": {"a": 5.133, "c": 14.513}, "sites": [["Au", "6c", 0, 0, 0.1698], ["Au", "9d", 0.6715, 0, 0], ["Sn", "3b", 0, 0, 0.5]], "relaxed_in": "r²SCAN", "before_relaxation": {"source": "a measured one from the Crystallography Open Database", "space_group": "R32", "cell": {"a": 5.092, "c": 14.333}, "sites": [["Au", "6c", 0, 0, 0.1693], ["Au", "9d", 0.6737, 0, 0], ["Sn", "3b", 0, 0, 0.5]]}}, "values": {"formation_energy_eV_per_atom": -0.008, "energy_above_hull_meV_per_atom": 35, "cohesive_energy_eV_per_atom": 3.4, "band_gap_eV": 0.0, "states_at_fermi_level_per_eV_per_atom": 0.28, "unenhanced_sommerfeld_coefficient_mJ_per_K2_per_mol_of_atoms": 0.65, "density_g_per_cm3": 16.6, "volume_Å3_per_atom": 18.39, "magnetic_order": "none", "formation_energy_with_spin_orbit_eV_per_atom": -0.001, "band_gap_with_spin_orbit_eV": 0.0, "states_at_fermi_level_with_spin_orbit_per_eV_per_atom": 0.28, "dimensions_of_bonding": 3, "is_polar": false, "nearest_neighbours_Å": {"Au–Au": 2.92, "Au–Sn": 2.96}, "neighbours": {"Au1": "9 Au (3 at 2.93, 3 at 2.96 and 3 at 2.99 Å) and 3 Sn at 2.96 Å [anticuboctahedron]", "Au2": "10 Au (2 at 2.92, 2 at 2.93 and 6 at 2.99 Å) and 2 Sn at 2.97 Å [anticuboctahedron]", "Sn": "12 Au (6 at 2.96 and 6 at 2.97 Å) [anticuboctahedron]"}, "lowest_mixture_of_other_formulas": [{"formula": "Au", "share_of_atoms": 0.667}, {"formula": "AuSn", "space_group": "P6_3/mmc", "share_of_atoms": 0.333, "formation_energy_eV_per_atom": -0.13, "structure_is_from": "the Materials Project"}], "energy_above_that_mixture_meV_per_atom": 35}, "measured": ["Measured at an unlisted temperature: a = 5.092 Å and c = 14.333 Å (Osada et al., Transactions of the Japan Institute of Metals, 1974; COD 1510571). The relaxed volume is 2.9% larger. In the measured cell, the relaxed fractional coordinates put every atom within 0.02 Å of its measured place.", "The measured isotropic Young's modulus is 76 ± 5 GPa, at room temperature, by nanoindentation, on a layer in a diffusion couple (Chromik et al., Journal of Materials Research, 2005).", "The measured isotropic Poisson's ratio is 0.4, by mechanical resonance, on a bulk sample (quoted by Chromik et al., Journal of Materials Research, 2005).", "Measured: band gap 0 eV (a metal, no gap).", "Measured: density 16300 kg/m³, or 16.3 g/cm³ (ζ').", "Measured: density 17.08 g/cm³ (ζ', hcp).", "Measured: density 16300 kg/m³ (ζ').", "Measured: formation enthalpy -34.8 kJ/mol (ζ′, hcp).", "Measured: formation enthalpy -0.0601 eV/atom (ζ′, hcp).", "Measured: volume 17.88 Å³/atom (diffraction)."], "notes_on_the_results": {"notes": ["The relaxed crystal is itself among the listed phases, one from the Materials Project, and the Materials Project or the COD lists a sample in its space group.", "No lower state came from starting with parallel spins."]}, "run_times": {"relaxation_and_ground_state": ["r²SCAN single point, 5 runs (6 atoms): from 7 s (7×7×7 k-mesh, light settings) to 35 s (7×7×7 k-mesh, spin-polarised, light settings) on 4 vCPUs (AMD EPYC), summing to 86 s.", "r²SCAN relaxation (6 atoms, 7×7×7 k-mesh, 7 steps): 66 s on 4 vCPUs (AMD EPYC).", "r²SCAN relaxation (6 atoms, 800 k-points, 6 steps): 19 s on 16 vCPUs (AMD EPYC).", "r²SCAN single point with band energies (6 atoms, 432 k-points, bands at 209 k-points): 29 s on 4 vCPUs (AMD EPYC).", "r²SCAN single point with density of states (6 atoms, 196 k-points, 1,568-point k-mesh for the density of states): 12 s on 4 vCPUs (AMD EPYC).", "r²SCAN+SOC single point with density of states (6 atoms, 196 k-points, 1,568-point k-mesh for the density of states): 67 s on 16 vCPUs (AMD EPYC).", "Together these used 36 vCPU-minutes."]}}